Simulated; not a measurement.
{"formula": "SnV3O8", "space_group": "P1", "property": "infrared spectrum", "method": {"name": "PBEsol+U (U = 2.4 eV on V), from the harmonic vibrations at Γ and the Born charges", "program": "dft", "known_error": "In our tests of r²SCAN on 200 measured infrared and Raman lines of 41 crystals, half of the frequencies were within 1.6% and nine in ten within 7%, soft ones worst, but no intensity was compared with a measurement; none of those tests was in PBEsol+U."}, "notes": ["By symmetry, the optical modes are 33A, seen in both Raman and infrared spectra.", "The values leave out spin–orbit coupling.", "The remaining notes are on the crystal's structure and ground state.", "r²SCAN+U can choose the wrong magnetic order, or give one to a crystal that really has none.", "A U can give moments to a compound with one d electron that really has none, as it does the metal SrVO₃, and VO₂, whose ions really pair.", "With a U, an order of the d orbitals can distort a crystal far more than it really does."], "caution": "Some of these results are doubtful; see the notes after them.", "structure": {"cell": {"a": 4.539, "b": 4.972, "c": 5.483, "alpha": 90.22, "beta": 90.04, "gamma": 90.85}, "sites": [["Sn", "1a", 0, 0, 0], ["V", "1a", 0.0062, 0.4904, 0.6553], ["V", "1a", 0.5017, 0.9858, 0.4983], ["V", "1a", 0.5078, 0.4944, 0.1701], ["O", "1a", 0.2358, 0.837, 0.7012], ["O", "1a", 0.2394, 0.3549, 0.9584], ["O", "1a", 0.2688, 0.3345, 0.4665], ["O", "1a", 0.2948, 0.8274, 0.221], ["O", "1a", 0.7221, 0.1822, 0.234], ["O", "1a", 0.7328, 0.6705, 0.454], ["O", "1a", 0.7736, 0.1721, 0.709], ["O", "1a", 0.7741, 0.6469, 0.9473]], "relaxed_in": "r²SCAN+U (U = 1 eV on V)", "starting_structure": "a calculated one from the Alexandria database"}, "values": {"infrared_active_lines": 33, "strongest_line_cm-1": 501, "its_intensity_km_per_mol": 1955, "total_intensity_km_per_mol": 17080, "highest_polar_longitudinal_frequency_cm-1": 775, "lines": [{"frequency_cm-1": 157, "symmetry": "A", "relative_intensity": 3, "raman_active": true, "kinetic_energy": "Sn 42%, V 38%, O 20%"}, {"frequency_cm-1": 253, "symmetry": "A", "relative_intensity": 31, "raman_active": true, "kinetic_energy": "O 69%, V 29%"}, {"frequency_cm-1": 352, "symmetry": "A", "relative_intensity": 67, "raman_active": true, "kinetic_energy": "O 73%, V 23%"}, {"frequency_cm-1": 398, "symmetry": "A", "relative_intensity": 64, "raman_active": true, "kinetic_energy": "O 64%, V 33%", "motion": "stretches V–O"}, {"frequency_cm-1": 467, "symmetry": "A", "relative_intensity": 65, "raman_active": true, "kinetic_energy": "O 78%, V 21%", "motion": "stretches V–O"}, {"frequency_cm-1": 501, "symmetry": "A", "relative_intensity": 100, "raman_active": true, "kinetic_energy": "O 83%, V 15%", "motion": "stretches V–O"}, {"frequency_cm-1": 506, "symmetry": "A", "relative_intensity": 98, "raman_active": true, "kinetic_energy": "O 85%", "motion": "stretches V–O"}, {"frequency_cm-1": 515, "symmetry": "A", "relative_intensity": 89, "raman_active": true, "kinetic_energy": "O 90%", "motion": "stretches V–O"}, {"frequency_cm-1": 544, "symmetry": "A", "relative_intensity": 36, "raman_active": true, "kinetic_energy": "O 86%", "motion": "stretches V–O"}, {"frequency_cm-1": 765, "symmetry": "A", "relative_intensity": 6, "raman_active": true, "kinetic_energy": "O 90%", "motion": "stretches V–O"}], "all_absorbing_lines_cm-1": [157, 167, 193, 198, 227, 251, 253, 291, 295, 305, 313, 337, 342, 348, 352, 385, 398, 405, 415, 444, 467, 471, 487, 501, 506, 515, 544, 591, 601, 629, 659, 668, 765], "their_relative_intensities": [3, 10, 14, 16, 8, 13, 31, 24, 21, 6, 27, 20, 27, 24, 67, 4, 64, 9, 18, 1, 65, 15, 2, 100, 98, 89, 36, 12, 10, 18, 5, 11, 6]}, "ground_state": {"method": "r²SCAN+U", "program": "dft", "energy_above_hull_meV_per_atom": 32, "magnetic_order": "ferromagnetic"}, "notes_on_the_results": {"notes": ["Perturbation theory here doesn't take r²SCAN+U with spin, so the crystal was relaxed again in PBEsol+U, with a U of 2.4 eV on V. These results are for that crystal, and the structure that is given is the one from which it began. The new cell is the same size, and its gap on the k-mesh is 0.91 eV.", "The second strongest line, at 506 cm⁻¹, is 98% as strong as the strongest, so a small error could make them change places.", "The Born charges, as means over directions and each element's atoms, are 4.91 for Sn, 5.05 for V and −2.51 for O.", "The lines are at their harmonic, transverse frequencies. Stability away from Γ wasn't calculated. Only some are described one by one, mostly the strongest. Intensities are areas, averaged over directions and for a mole of the formula as it's written. A relative one has the largest as 100. Only the main shares of the kinetic energy are given. A line with no motion named may still stretch bonds.", "The remaining notes are on the crystal's structure and ground state.", "The crystal's relaxation began in space group P2 with 12 atoms in the primitive cell, and didn't keep that symmetry."]}, "run_times": {"this_property": ["PBEsol+U single point, 4 runs (12 atoms, spin-polarised): from 24 s to 96 s (both of those: 48 k-points, light settings) on 4 vCPUs (AMD EPYC), summing to 4.1 min.", "PBEsol+U single point (12 atoms, 384 k-points, spin-polarised): 1.9 min on 16 vCPUs (AMD EPYC).", "PBEsol+U search for the lowest filling of the orbitals, 2 runs (12 atoms, 24 k-points, spin-polarised, light settings): 63 to 79 s each on 4 vCPUs (AMD EPYC).", "PBEsol+U relaxation, stopped by an error (12 atoms, 144 k-points, spin-polarised, 30 steps): 5.4 min on 16 vCPUs (AMD EPYC).", "PBEsol+U relaxation, 2 runs (12 atoms, spin-polarised, 2 steps): 32 s (144 k-points) and 77 s (300 k-points) on 16 vCPUs (AMD EPYC).", "PBEsol+U single point with band energies, 3 runs (12 atoms, 300 k-points, spin-polarised): from 17 s (bands at 38 k-points) to 45 s (bands at 30 k-points) on 16 vCPUs (AMD EPYC), summing to 96 s.", "PBEsol+U DFPT Γ-point phonons, permittivity and Born charges with their ground state (12 atoms, 180 k-points, 288-point k-mesh for the field's response in a reduced basis, spin-polarised): 33 min on 16 vCPUs (AMD EPYC).", "Together these used 12 vCPU-hours."]}}